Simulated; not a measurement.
{"formula": "CaPd6Ag5", "space_group": "Immm", "property": "Bader charges", "method": {"name": "r²SCAN, with Bader's analysis of the density", "program": "our DFT code", "known_error": "In our tests on over 100 crystals, our DFT code's and VASP's mean charges of an element differed by 0.01 e in the median, and by about 0.3 e at most, in perchlorates, where our DFT code's match a calculation with all the electrons."}, "notes": ["Sites are numbered by element in the order of the structure's list, and are given only where an element's atoms differ by 0.05 e or more.", "A Bader charge is not an oxidation state: in a salt it's usually smaller, and in an alloy it also counts how the atoms share the space.", "Our own script averages the atoms' charges, and gives any maximum of the density on a bond between two like atoms of a non-metal or metalloid to those atoms.", "Electrons between the atoms, as in an electride, count as an atom's unless the density has a maximum there."], "values": {"mean_charges_e": {"Ca": 1.33, "Pd": -0.27, "Ag": 0.06}, "charges_of_unlike_sites_e": {"Pd1": -0.33, "Pd2": -0.24, "Ag1": 0.12, "Ag2": 0.11, "Ag3": -0.02}, "mean_basin_volumes_Å3": {"Ca": 11.4, "Pd": 17.7, "Ag": 16.3}}, "structure": {"cell": {"a": 4.132, "b": 7.812, "c": 12.335}, "sites": [["Ca", "2a", 0, 0, 0], ["Pd", "4h", 0, 0.244, 0.5], ["Pd", "8l", 0, 0.252, 0.1683], ["Ag", "2d", 0.5, 0, 0.5], ["Ag", "4i", 0, 0, 0.3329], ["Ag", "4j", 0.5, 0, 0.1711]], "relaxed_in": "r²SCAN", "starting_structure": "a calculated one from the Alexandria database"}, "ground_state": {"method": "r²SCAN", "program": "our DFT code", "energy_above_hull_meV_per_atom": 42, "magnetic_order": "none"}, "run_times": {"this_property": ["Our DFT code, r²SCAN single point with Bader charges (12 atoms, 432 k-points): 57 s on 4 vCPUs (Intel Xeon)."]}}